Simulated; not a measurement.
{"formula": "C8H8N2O4", "space_group": "P-1", "property": "Bader charges", "method": {"name": "r²SCAN+rVV10, with Bader's analysis of the density", "program": "our DFT code", "known_error": "In our tests on over 100 crystals, our DFT code's and VASP's mean charges of an element differed by 0.01 e in the median, and by about 0.3 e at most, in perchlorates, where our DFT code's match a calculation with all the electrons."}, "notes": ["Sites are numbered by element in the order of the structure's list, and are given only where an element's atoms differ by 0.05 e or more.", "A Bader charge is not an oxidation state: in a salt it's usually smaller, and in an alloy it also counts how the atoms share the space.", "Our own script averages the atoms' charges, and gives any maximum of the density on a bond between two like atoms of a non-metal or metalloid to those atoms.", "The remaining notes are on the crystal's structure and ground state.", "In a crystal of molecules, the gap in r²SCAN+rVV10 was typically 35 to 45% narrower than by G₀W₀ in our tests."], "structure": {"cell": {"a": 7.024, "b": 7.975, "c": 8.514, "alpha": 102.8, "beta": 97.48, "gamma": 117.54}, "sites": [["C", "2i", 0.212, -0.01, 0.2275], ["C", "2i", 0.212, 0.8618, 0.3122], ["C", "2i", 0.2383, 0.1717, 0.3175], ["C", "2i", 0.2405, 0.9135, 0.4861], ["C", "2i", 0.2547, 0.7862, 0.7239], ["C", "2i", 0.2699, 0.2273, 0.4901], ["C", "2i", 0.2729, 0.0995, 0.5753], ["C", "2i", 0.2725, 0.6204, 0.9151], ["H", "2i", 0.1239, 0.6122, 0.9475], ["H", "2i", 0.1921, 0.9525, 0.094], ["H", "2i", 0.192, 0.7195, 0.2461], ["H", "2i", 0.2293, 0.6516, 0.484], ["H", "2i", 0.2905, 0.3694, 0.5568], ["H", "2i", 0.2954, 0.1401, 0.7088], ["H", "2i", 0.2764, 0.4857, 0.9145], ["H", "2i", 0.4219, 0.7527, 1.0015], ["O", "2i", 0.2258, 0.2601, 0.0793], ["O", "2i", 0.2292, 0.4535, 0.3034], ["O", "2i", 0.2609, 0.9166, 0.8333], ["O", "2i", 0.262, 0.6274, 0.7465], ["N", "2i", 0.2312, 0.3022, 0.2279], ["N", "2i", 0.2372, 0.7741, 0.5592]], "relaxed_in": "r²SCAN+rVV10", "starting_structure": "a measured one from the Crystallography Open Database"}, "values": {"mean_charges_e": {"C": 0.41, "H": 0.15, "O": -0.86, "N": -0.51}, "charges_of_unlike_sites_e": {"C1": 0.01, "C2": -0.01, "C3": 0.26, "C4": 0.42, "C5": 2.16, "C6": 0.0, "C7": 0.02, "C8": 0.4, "H1": 0.04, "H2": 0.16, "H3": 0.09, "H4": 0.49, "H5": 0.11, "H6": 0.12, "H7": 0.08, "H8": 0.09, "O1": -0.48, "O2": -0.57, "O3": -1.24, "O4": -1.16, "N1": 0.32, "N2": -1.33}, "mean_basin_volumes_Å3": {"C": 9.0, "H": 5.5, "O": 15.3, "N": 10.0}}, "ground_state": {"method": "r²SCAN+rVV10", "program": "our DFT code", "energy_above_hull_meV_per_atom": 344, "magnetic_order": "none"}, "notes_on_the_results": {"notes": ["The remaining notes are on the crystal's structure and ground state.", "Its volume ends 8% smaller than in the measured structure from which it began. The calculation leaves out thermal and zero-point expansion."]}, "run_times": {"this_property": ["Our DFT code, r²SCAN+rVV10 single point with Bader charges (44 atoms, 112 k-points): 28 s on 16 vCPUs (Intel Xeon)."]}}